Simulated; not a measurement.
{"formula": "V4O5(AsO4)2", "space_group": "P1", "property": "orbital make-up of the electronic states", "method": {"name": "r²SCAN, with Löwdin's projections of the states", "program": "our DFT code", "known_error": "In our tests on 61 crystals, our DFT code and VASP agreed within 0.05 eV on a centre and 1 point on a share nine times in ten, but another choice of orbitals often changes a share by 10 to 60% of itself, and typically moves a centre by 0.1 eV, or by 0.3 for an early metal's d and 0.7 for a metal's p."}, "notes": ["Our DFT code projects the states on free atoms' orbitals, made orthogonal by Löwdin's method, and our own script averages over energy, so counts and shares are approximate.", "A shell's centre is the mean energy of the middle 80% of its filled states, over all its element's atoms, and its marks are the means around their 10% and 90% points. Its count includes its share of the bonds, so a formally empty shell has one too.", "What a shell has below the lowest energy that is counted, as in the 2s bands of N, O and F, is left out, so its count can be short.", "Energies are from the valence-band top, and states are counted down to −12 eV, or −17 for As 4s. A shell may have gaps between its marks, so its centre is a mean and needn't be a level. Weight in a distant band can pull a mark far out, and the centre too.", "The shares of the highest filled and the lowest empty state are means over any states that are degenerate with them. Those within 0.3 eV can differ, since a flatter band nearby can outweigh that state.", "The rest of the states lies in shells that aren't named, such as most elements' outer s, or in no orbital, as between the atoms. Most metals' empty p shells aren't projected on, so their neighbours' counts and shares take in part of that weight.", "The remaining notes are on the crystal's structure and ground state.", "r²SCAN can choose the wrong magnetic order, or give one to a crystal that really has none."], "caution": "The crystal's structure or ground state is in some doubt; see the notes after the results.", "values": {"filled_shells": {"V 3d": {"electrons_per_atom": 3.0, "centre_eV": -3.7, "lower_mark_eV": -6.6, "upper_mark_eV": -0.2}, "As 4s": {"electrons_per_atom": 0.5, "centre_eV": -10.59, "lower_mark_eV": -10.8, "upper_mark_eV": -8.3}, "As 4p": {"electrons_per_atom": 1.1, "centre_eV": -6.87, "lower_mark_eV": -7.7, "upper_mark_eV": -4.0}, "O 2p": {"electrons_per_atom": 4.9, "centre_eV": -4.41, "lower_mark_eV": -7.3, "upper_mark_eV": -2.4}}, "shares_within_0.3_eV_of_the_valence_band_top_percent": {"V 3d": 79, "O 2p": 17, "As 4p": 1, "As 4s": 1, "the rest": 2}, "shares_within_0.3_eV_of_the_conduction_band_bottom_percent": {"V 3d": 77, "O 2p": 20, "the rest": 2}, "shares_of_the_highest_filled_state_percent": {"V 3d": 76, "O 2p": 20, "As 4p": 1, "the rest": 2}, "shares_of_the_lowest_empty_state_percent": {"V 3d": 82, "O 2p": 16, "the rest": 2}}, "structure": {"cell": {"a": 4.938, "b": 4.955, "c": 8.803, "alpha": 79.54, "beta": 89.58, "gamma": 80.66}, "sites": [["V", "1a", 0, 0, 0], ["V", "1a", 0.1971, 0.1664, 0.3865], ["V", "1a", 0.4942, 0.2846, 0.7416], ["V", "1a", 0.7703, 0.8267, 0.3251], ["As", "1a", 0.5175, 0.4963, 0.0959], ["As", "1a", 0.952, 0.7339, 0.685], ["O", "1a", 0.0302, 0.039, 0.2126], ["O", "1a", 0.1922, 0.619, 0.0416], ["O", "1a", 0.2384, 0.1371, 0.895], ["O", "1a", 0.2866, 0.6481, 0.7305], ["O", "1a", 0.3799, 0.2028, 0.5835], ["O", "1a", 0.4669, 0.8062, 0.4063], ["O", "1a", 0.5186, 0.266, 0.2646], ["O", "1a", 0.6775, 0.7675, 0.1193], ["O", "1a", 0.6867, 0.326, 0.9636], ["O", "1a", 0.7923, 0.9296, 0.8109], ["O", "1a", 0.8051, 0.4628, 0.6663], ["O", "1a", 0.9364, 0.9455, 0.5045], ["O", "1a", 0.9975, 0.4849, 0.3652]], "relaxed_in": "r²SCAN", "starting_structure": "a calculated one from the Materials Project"}, "ground_state": {"method": "r²SCAN", "program": "our DFT code", "energy_above_hull_meV_per_atom": 22, "magnetic_order": "antiferromagnetic", "kind_of_order_is_decided_in_this_method": false}, "notes_on_the_results": {"notes": ["The remaining notes are on the crystal's structure and ground state.", "The magnetic order is undecided, since the lowest states are too close to rank with confidence.", "The gap depends on the order: in r²SCAN and on the same k-points, another state, with a net moment of 4.0 μB per formula unit, has a gap that is 0.09 eV narrower.", "Without a U, the gap in r²SCAN of a compound with moments on an open d shell can be several times too narrow."]}, "run_times": {"this_property": ["Our DFT code, r²SCAN single point with density of states (38 atoms, 80 k-points, 504-point k-mesh for the density of states, spin-polarised): 5.9 min on 16 vCPUs (AMD EPYC)."]}}